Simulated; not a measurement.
{"formula": "Cs3CeBi2S6", "space_group": "C2/m", "property": "effective masses", "method": {"name": "r²SCAN+rVV10 without spin–orbit coupling or phonons, as the bare bands' conductivity masses, averaged over each edge's carriers at 300 K", "program": "The DFT code and BoltzTraP2 26.3.1", "known_error": "We have no test on magnets or on bands as narrow as its holes', whose masses depend strongly on the functional, and whose real carriers often hop as small polarons."}, "notes": ["A carrier's mass is the harmonic mean over directions.", "The distance to the next band is the least at one k-point, among the states within 0.1 eV of the edge.", "A density-of-states mass is that of one band with both spins which would hold as many carriers.", "The moments are held in their order, which a real crystal may have lost at 300 K. Another order, even of nearly the same energy, can halve or double a heavy mass.", "Values are capped at 50 mₑ. A heavier mass is only rough, and the interpolation's noise can make it far too light.", "Coordinates of k are in the reciprocal axes of the conventional cell.", "The remaining notes are on the crystal's structure and ground state.", "r²SCAN leaves the 4f electron of trivalent Ce at the Fermi level, which can make an insulator a metal. A partly filled 4f shell has several states in r²SCAN, and a calculation can end in one that is up to 0.1 eV per atom above the lowest.", "The ground state's two gaps alone don't show whether spin–orbit coupling has inverted the bands.", "With spin–orbit coupling a gap in r²SCAN+rVV10 is usually too narrow, unless the bands are inverted, so it needn't be nearer the real one than the gap without.", "r²SCAN+rVV10 can choose the wrong magnetic order, or give one to a crystal that really has none."], "caution": "Some of these results are doubtful; see the notes after them.", "structure": {"cell": {"a": 7.263, "b": 12.58, "c": 8.389, "beta": 106.77}, "sites": [["Cs", "2a", 0, 0, 0], ["Cs", "4g", 0, 0.3328, 0], ["Ce", "2d", 0, 0.5, 0.5], ["Bi", "4h", 0, 0.1666, 0.5], ["S", "4i", 0.2277, 0, 0.6901], ["S", "8j", 0.2312, 0.3322, 0.6901]], "relaxed_in": "r²SCAN+rVV10", "starting_structure": "a calculated one from the Alexandria database"}, "values": {"electron_mass_mₑ": 0.88, "electron_masses_by_direction_mₑ": {"at 6° from a": 0.57, "along b": 0.7, "at 6° from the normal to the ab plane": 4.8}, "electron_density_of_states_mass_mₑ": 0.96, "effective_density_of_conduction_states_at_300_K_per_cm3": 2.4e+19, "conduction_bottom_at": "zone-boundary point k = (0, 0, 0.5)", "distance_to_the_next_conduction_band_of_its_spin_eV": 0.21, "distance_to_the_conduction_bottom_of_the_other_spin_eV": 0.01, "hole_mass_mₑ": "over 50", "hole_masses_by_direction_mₑ": {"at 4° from the normal to the bc plane": "over 50", "along b": "over 50", "at 4° from c": "over 50"}, "hole_density_of_states_mass_mₑ": 20, "effective_density_of_valence_states_at_300_K_per_cm3": 2.3e+21, "valence_top_at": "zone-boundary point k = (0, 1, 0)", "distance_to_the_next_valence_band_of_its_spin_eV": 1.61, "distance_to_the_valence_top_of_the_other_spin_eV": 1.63}, "ground_state": {"method": "r²SCAN+rVV10", "program": "dft", "energy_above_hull_meV_per_atom": 0, "magnetic_order": "ferromagnetic", "kind_of_order_is_decided_in_this_method": false}, "notes_on_the_results": {"notes": ["Spin–orbit coupling, which is left out, takes much of r²SCAN+rVV10's gap, so the real masses may be far from these, and even several times lighter.", "Holes, whose edge lies at the zone-boundary point k = (0, 1, 0): 910 mₑ at 4° from the normal to the bc plane, 1000 along b and 2800 at 4° from c, with a harmonic mean of 1200. Their density-of-states mass, that of one band with both spins which would hold as many carriers as all their valleys do, is 20.1 mₑ. At the edge's own wavevector, the next band of its spin lies 1.79 eV lower. Among the states within 0.1 eV of the edge, that vertical distance falls to about 1.61 eV. The other spin's edge lies about 1.63 eV lower.", "HSE06 puts the valence top at zone-boundary point k = (0, 0, 0.5), so the holes' masses may differ from these.", "The gap of these bands, 0.86 eV, is well under HSE06's, 2.84, so their edges may be other states than the real ones, or have other shapes.", "The conduction band may be cerium's 4f, which r²SCAN misplaces.", "The remaining notes are on the crystal's structure and ground state.", "The magnetic order is undecided, since the lowest states are too close to rank with confidence. The spins lie 7.3 Å or more apart and hardly couple, so they would be paramagnetic at all but the lowest temperatures.", "Beside the open 4f shell of trivalent Ce, the gap in r²SCAN+rVV10 usually opens at the 4f levels, and one of this size was typically a third of HSE06's in our tests."]}, "run_times": {"this_property": ["r²SCAN+rVV10 single point with band energies, 5 runs (12 atoms, 144 k-points, spin-polarised): from 49 s (bands at 55 k-points) to 2.1 min (bands at 320 k-points) on 16 vCPUs (Intel Xeon), summing to 8.4 min.", "BoltzTraP2, band interpolation and Boltzmann transport (12 atoms, 7 bands, 546 irreducible k-points): 5 s on 4 vCPUs (AMD EPYC).", "Together these used 2.3 vCPU-hours."]}}